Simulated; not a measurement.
{"formula": "CuIn6Sb2", "space_group": "P-62m", "property": "relaxed structure and formation energy", "method": {"name": "r²SCAN+rVV10", "program": "dft"}, "notes": ["A learned potential took the relaxation's first steps, and DFT finished it. No distortion of lower symmetry was looked for, except any that an order of spins or orbitals brings, so the crystal may be unstable against one.", "The values with spin–orbit coupling rest on a further run, with no atom moved. All the others leave it out.", "The hull is built from a list of measured and predicted phases of these elements, in the same method. Most of those were relaxed by a learned potential and then loosely by DFT, which in a few left the potential's cell as it was.", "In our tests the cohesive energies of 22 transition metals missed by 0.4 eV per atom on average, and a compound carries its elements' errors in proportion.", "The states at the Fermi level are averaged over about 0.1 eV.", "A label such as In1 counts that element's sites, in the structure's order.", "The formation energy is relative to fcc Cu, fcc In and rhombohedral Sb.", "Our list of phases has no other structure of this formula, so none was compared."], "caution": "Some of these results are doubtful; see the notes after them.", "structure": {"cell": {"a": 7.789, "c": 4.292}, "sites": [["Cu", "1a", 0, 0, 0], ["In", "3f", 0.3739, 0, 0], ["In", "3g", 0.764, 0, 0.5], ["Sb", "2d", "1/3", "2/3", 0.5]], "relaxed_in": "r²SCAN+rVV10", "before_relaxation": {"source": "a calculated one from the Alexandria database", "space_group": "P-62m", "cell": {"a": 7.941, "c": 4.349}, "sites": [["Cu", "1a", 0, 0, 0], ["In", "3f", 0.379, 0, 0], ["In", "3g", 0.7616, 0, 0.5], ["Sb", "2d", "1/3", "2/3", 0.5]]}}, "values": {"formation_energy_eV_per_atom": 0.027, "energy_above_hull_meV_per_atom": 141, "cohesive_energy_eV_per_atom": 2.82, "band_gap_eV": 0.0, "states_at_fermi_level_per_eV_per_atom": 0.42, "unenhanced_sommerfeld_coefficient_mJ_per_K2_per_mol_of_atoms": 0.98, "density_g_per_cm3": 7.33, "volume_Å3_per_atom": 25.06, "magnetic_order": "none", "formation_energy_with_spin_orbit_eV_per_atom": 0.027, "band_gap_with_spin_orbit_eV": 0.0, "states_at_fermi_level_with_spin_orbit_per_eV_per_atom": 0.42, "dimensions_of_bonding": 3, "is_polar": false, "nearest_neighbours_Å": {"Cu–In": 2.83, "In–Sb": 3.05}, "neighbours": {"Cu": "9 In (6 at 2.83 and 3 at 2.91 Å) [tricapped trigonal prism]", "In1": "1 Cu at 2.91 Å, 4 Sb at 3.26 Å and 6 In (4 at 3.33 and 2 at 3.72 Å)", "In2": "2 Cu at 2.83 Å, 2 Sb at 3.05 Å and 8 In (2 at 3.18, 4 at 3.33 and 2 at 3.72 Å)", "Sb": "9 In (3 at 3.05 and 6 at 3.26 Å)"}, "lowest_mixture_of_other_formulas": [{"formula": "InSb", "space_group": "F-43m", "share_of_atoms": 0.444, "formation_energy_eV_per_atom": -0.201, "structure_is_from": "the Materials Project"}, {"formula": "CuIn2", "space_group": "Fm-3m", "share_of_atoms": 0.333, "formation_energy_eV_per_atom": -0.075, "structure_is_by_analogy": true}, {"formula": "In", "share_of_atoms": 0.222}], "energy_above_that_mixture_meV_per_atom": 141}, "notes_on_the_results": {"notes": ["In a separate calculation of its elastic constants at 0 K, a strain lowered the structure's energy, so it came out mechanically unstable. These values are for it undistorted.", "No lower state came from starting with parallel or opposed spins."], "on_the_method": {"known_error": "On compounds with a large volume per atom in our tests, it missed measured formation enthalpies by 0.06 eV per atom and volumes by 1.7% on average. Its competing phases and elements may have used any of our builds. Put on one zero, their energies agreed within 0.13 meV per atom in nine of ten, but about one magnetic run in fifty ended in another state."}}, "run_times": {"relaxation_and_ground_state": ["The learned potential PET-MAD, first guess at the structure, which DFT may not use (9 atoms): 12 s on 4 vCPUs (AMD EPYC).", "r²SCAN+rVV10 single point, 7 runs (9 atoms): from 18 s (200 k-points, light settings) to 38 s (588 k-points) on 4 vCPUs (Intel Xeon), summing to 3.1 min.", "r²SCAN+rVV10 single point, 3 runs (18 atoms, spin-polarised, light settings): from 7 s (100 k-points) to 45 s (144 k-points) on 16 vCPUs, summing to 69 s.", "r²SCAN+rVV10 relaxation, 2 runs (9 atoms): 11 s (225 k-points, 5 steps) and 15 s (588 k-points, 4 steps) on 16 vCPUs (Intel Xeon).", "r²SCAN+rVV10 single point with band energies (9 atoms, 225 k-points, bands at 116 k-points): 7 s on 16 vCPUs (AMD EPYC).", "r²SCAN+rVV10 single point with density of states (9 atoms, 112 k-points, 896-point k-mesh for the density of states): 29 s on 4 vCPUs (Intel Xeon).", "r²SCAN+rVV10+SOC single point with density of states (9 atoms, 112 k-points, 896-point k-mesh for the density of states): 28 s on 16 vCPUs (Intel Xeon).", "Together these used 50 vCPU-minutes."]}}